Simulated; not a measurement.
{"material": "TiB on GaSb(001)", "family": "metallic compounds on III–V and II–VI semiconductors", "design": {"semiconductor": "GaSb", "face": "(001)", "contact": "TiB"}, "name": "TiB on GaSb(001)", "semiconductor": "GaSb", "semiconductor_face": "(001)", "contact": "TiB", "contact_structure": "relaxed from COD 9008946", "contact_space_group": "Pnma", "spin": "none, so any magnetic order is left out", "terminating_element": null, "segregated_element": null, "method": "Periodic cells of alternating semiconductor and contact, each with two interfaces and its own orientation of the contact, which takes the strain. The learned potential PET-MAD chose each cell's endings and arrangement. Our DFT code then relaxed all but the semiconductor's middle in r²SCAN (PAW, 480 eV). A barrier joins r²SCAN's Fermi level to the bulk's HSE06 band edges through the electrostatic potential in that middle, with spin–orbit coupling in the valence edge. It and the interface energy are means of the cell's two interfaces. The interface energy is against the bulk semiconductor and the strained contact, whose strain energy is the learned potential's, at the chemical potentials given, which are in the middle of any range that is left free, and against the pure element for any added atoms. That with no reservoir has each cell at the potentials that favour it least, of those that the two crystals allow. A relaxation has settled once its forces are under 0.12 eV/Å and the next step promises under 0.03 eV, or once they are under 0.35 eV/Å and two steps have gained under 0.03 eV.", "check_against_measurements": {"summary": "This method failed its comparison with measurements on such contacts. Against 47 published barriers of cleanly laid contacts on III–V crystals, nearly all pure metals and two on an antimony-covered face, it was 0.30 eV off (root mean square), and 0.19 eV too low on average. The difference between two contacts on one crystal was 0.22 eV off, which is worse than the 0.17 eV of predicting none, though the difference between two semiconductors under one metal did beat that. These compounds, the ordered alloys and interface energies are unchecked. So these values are this method's, and aren't known to be a real contact's.", "properties": {}}, "notes": ["every interface is clean and at 0 K; the search lets the outer 3 to 4 Å of each crystal mix, which for a reactive metal can take up most or all of the contact, as that may be only 11 Å thick", "the search is short and can miss the lowest arrangement, and the barriers have no image lowering or band bending", "the k-mesh is shifted to leave out the zone's centre, so states at a band's very edge aren't sampled; a negative barrier means that the Fermi level lies in the band, and its size is rough", "VASP supplied the band edges' small steps from the k-mesh to the true extrema, and the spin–orbit shift"], "caution": "Some of these results are doubtful; see the notes after them.", "electron_barrier_eV": 0.35, "hole_barrier_eV": 0.19, "hse06_band_gap_eV": 0.54, "interface_energy_J_per_m2": 1.43, "interface_energy_with_no_reservoir_J_per_m2": 2.29, "values_are": "means over the cells", "cells_without_a_result": 0, "barrier_standard_error_eV": 0.1, "barrier_standard_error_is": "from the difference between a cell's two interfaces", "chemical_potentials_against_the_elements_eV": {"Ga": -0.23, "Sb": -0.23, "Ti": -0.9, "B": -0.9}, "cells": [{"contact_face": "(100)", "contact_strains_percent": [0.9, 0.6], "area_angstrom2": 56.4, "formula": "B32Ga26Sb28Ti40", "electron_barrier_eV": 0.34, "hole_barrier_eV": 0.2, "interface_energy_J_per_m2": 1.38, "rough_electron_barriers_at_the_semiconductors_upper_and_lower_faces_from_the_field_in_its_middle_eV": [0.19, 0.49], "k_mesh": [6, 4, 1], "largest_force_eV_per_angstrom": 0.079, "relaxation_settled": true, "thickest_mixed_layer_angstrom": 0.0, "contact_atoms": 72, "contact_atoms_over_3.6_angstrom_from_the_semiconductors": 56, "structure_from_the_learned_potential": {"lattice_angstrom": [[4.336, 4.336, 0.0], [-8.672, 4.336, 0.0], [-1.245, 2.49, 41.685]], "species": ["Ti", "Ti", "Ti", "Ti", "B", "B", "B", "B", "B", "B", "B", "B", "Ti", "Ti", "Ti", "Ti", "Ti", "Ti", "Ti", "Ti", "Sb", "Sb", "Sb", "Sb", "Ga", "Ga", "Ga", "Sb", "Sb", "Sb", "Ga", "Ga", "Ga", "Sb", "Sb", "Sb", "Ga", "Ga", "Ga", "Sb", "Sb", "Sb", "Ga", "Ga", "Ga", "Sb", "Sb", "Sb", "Ga", "Ga", "Ga", "Sb", "Sb", "Sb", "Ga", "Ga", "Ga", "Sb", "Sb", "Sb", "Ga", "Ga", "Ga", "Sb", "Sb", "Sb", "Ga", "Ga", "Ga", "Sb", "Sb", "Sb", "Ga", "Ga", "Ti", "Ti", "Ti", "Ti", "Ti", "Ti", "Ti", "Ti", "B", "B", "B", "B", "B", "B", "B", "B", "Ti", "Ti", "Ti", "Ti", "Ti", "Ti", "Ti", "Ti", "B", "B", "B", "B", "B", "B", "B", "B", "Ti", "Ti", "Ti", "Ti", "Ti", "Ti", "Ti", "Ti", "B", "B", "B", "B", "B", "B", "B", "B", "Ti", "Ti", "Ti", "Ti"], "cartesian_positions_angstrom": [[-2.498, 7.714, -18.123], [-4.664, 5.548, -18.117], [0.717, 4.5, -18.06], [-1.45, 2.331, -18.06], [2.254, 2.968, -17.195], [0.082, 0.798, -17.194], [-0.98, 6.193, -17.105], [-3.141, 4.02, -17.102], [0.53, 2.519, -16.787], [2.703, 4.687, -16.785], [-2.701, 5.754, -16.75], [-4.871, 3.582, -16.747], [-6.557, 5.268, -16.207], [-4.384, 7.436, -16.171], [-3.315, 1.994, -15.949], [-1.127, 4.185, -15.932], [-3.974, 4.882, -15.026], [1.671, 3.552, -15.03], [-0.488, 1.379, -15.016], [-1.811, 7.014, -14.974], [-2.298, 3.082, -13.579], [-6.522, 5.352, -13.515], [-0.048, 5.237, -13.499], [-4.377, 7.498, -13.415], [-2.145, 6.508, -11.864], [-1.267, 2.235, -11.211], [1.239, 2.067, -11.131], [2.17, 4.335, -10.041], [-2.143, 4.449, -10.007], [-6.523, 4.2, -9.953], [0.016, 4.438, -8.455], [-4.326, 4.34, -8.467], [-4.365, 8.576, -8.435], [-4.344, 6.465, -6.874], [-0.002, 2.174, -6.956], [0.012, 6.543, -6.88], [-2.168, 2.168, -5.366], [-2.168, 6.504, -5.366], [2.168, 2.168, -5.366], [-2.168, 4.336, -3.833], [-6.504, 4.336, -3.833], [2.168, 4.336, -3.833], [4.336, 4.336, -2.3], [0.0, 4.336, -2.3], [-4.336, 4.336, -2.3], [0.0, 2.168, -0.766], [0.0, 6.504, -0.766], [-4.336, 6.504, -0.766], [-2.168, 6.504, 0.766], [2.168, 2.168, 0.766], [-2.168, 2.168, 0.766], [-6.504, 4.336, 2.3], [2.168, 4.336, 2.3], [-2.168, 4.336, 2.3], [0.0, 4.336, 3.833], [-4.336, 4.336, 3.833], [0.0, 0.0, 3.833], [0.0, 6.504, 5.366], [-4.336, 6.504, 5.366], [0.0, 2.168, 5.366], [2.171, 2.093, 6.931], [-2.179, 2.217, 6.904], [-2.162, 6.524, 6.871], [2.222, 4.332, 8.392], [-2.328, 4.42, 8.439], [-6.312, 4.245, 8.537], [-0.054, 4.384, 9.725], [-4.221, 8.522, 9.898], [-4.254, 4.382, 10.47], [-0.524, 2.177, 11.112], [-5.152, 6.953, 11.92], [-0.736, 5.433, 12.106], [-7.211, 4.899, 12.221], [-2.96, 2.899, 12.253], [0.923, 3.321, 13.534], [-4.665, 4.569, 13.548], [-1.201, 1.188, 13.622], [-2.564, 6.827, 13.617], [-1.842, 3.979, 14.485], [0.367, 6.145, 14.535], [-5.103, 7.222, 14.67], [-7.252, 5.048, 14.759], [-3.418, 5.531, 15.318], [1.995, 4.462, 15.335], [-5.571, 3.356, 15.336], [-0.168, 2.303, 15.344], [-1.679, 5.97, 15.674], [-3.846, 3.81, 15.683], [1.549, 2.752, 15.735], [-0.618, 0.571, 15.763], [0.013, 4.279, 16.62], [-2.149, 2.118, 16.626], [-3.218, 7.496, 16.668], [-5.371, 5.338, 16.676], [-2.681, 4.81, 17.501], [2.735, 3.727, 17.525], [-4.85, 2.638, 17.504], [0.568, 1.56, 17.535], [-4.391, 6.517, 18.44], [1.025, 5.439, 18.415], [-6.559, 4.349, 18.442], [-1.144, 3.272, 18.414], [-0.704, 4.999, 18.773], [-3.952, 8.246, 18.789], [-2.873, 2.832, 18.773], [-6.122, 6.079, 18.789], [-2.408, 6.701, 19.686], [-1.33, 1.287, 19.674], [-4.576, 4.533, 19.685], [0.839, 3.455, 19.673], [-1.872, 3.997, 20.562], [-5.116, 7.241, 20.573], [0.296, 6.166, 20.562], [-7.285, 5.073, 20.574], [-3.412, 5.538, 21.474], [2.007, 4.455, 21.453], [-5.581, 3.371, 21.474], [-0.161, 2.288, 21.452], [-1.684, 5.978, 21.831], [-0.599, 0.557, 21.8], [-3.852, 3.81, 21.83], [1.57, 2.724, 21.799], [-3.223, 7.514, 22.751], [-2.143, 2.102, 22.709], [-5.389, 5.347, 22.751], [0.026, 4.269, 22.71]]}, "structure_relaxed_in_r2scan": {"lattice_angstrom": [[4.336, 4.336, 0.0], [-8.672, 4.336, 0.0], [-1.242, 2.504, 41.724]], "species": ["Ti", "Ti", "Ti", "Ti", "B", "B", "B", "B", "B", "B", "B", "B", "Ti", "Ti", "Ti", "Ti", "Ti", "Ti", "Ti", "Ti", "Sb", "Sb", "Sb", "Sb", "Ga", "Ga", "Ga", "Sb", "Sb", "Sb", "Ga", "Ga", "Ga", "Sb", "Sb", "Sb", "Ga", "Ga", "Ga", "Sb", "Sb", "Sb", "Ga", "Ga", "Ga", "Sb", "Sb", "Sb", "Ga", "Ga", "Ga", "Sb", "Sb", "Sb", "Ga", "Ga", "Ga", "Sb", "Sb", "Sb", "Ga", "Ga", "Ga", "Sb", "Sb", "Sb", "Ga", "Ga", "Ga", "Sb", "Sb", "Sb", "Ga", "Ga", "Ti", "Ti", "Ti", "Ti", "Ti", "Ti", "Ti", "Ti", "B", "B", "B", "B", "B", "B", "B", "B", "Ti", "Ti", "Ti", "Ti", "Ti", "Ti", "Ti", "Ti", "B", "B", "B", "B", "B", "B", "B", "B", "Ti", "Ti", "Ti", "Ti", "Ti", "Ti", "Ti", "Ti", "B", "B", "B", "B", "B", "B", "B", "B", "Ti", "Ti", "Ti", "Ti"], "cartesian_positions_angstrom": [[-2.518, 7.711, -18.14], [-4.676, 5.549, -18.138], [0.716, 4.485, -18.092], [-1.455, 2.314, -18.091], [2.244, 2.956, -17.235], [0.08, 0.777, -17.233], [-1.001, 6.198, -17.128], [-3.159, 4.02, -17.127], [0.527, 2.497, -16.812], [2.699, 4.671, -16.809], [-2.706, 5.745, -16.78], [-4.881, 3.574, -16.776], [-6.551, 5.258, -16.223], [-4.402, 7.42, -16.169], [-3.332, 1.99, -16.006], [-1.137, 4.19, -15.98], [-3.973, 4.87, -15.055], [1.656, 3.533, -15.081], [-0.469, 1.326, -15.045], [-1.84, 7.019, -15.002], [-2.254, 3.049, -13.59], [-6.506, 5.373, -13.474], [-0.05, 5.251, -13.507], [-4.362, 7.477, -13.326], [-2.083, 6.576, -11.806], [-1.263, 2.248, -11.177], [1.226, 2.076, -11.078], [2.178, 4.346, -10.029], [-2.146, 4.473, -9.995], [-6.519, 4.222, -9.894], [0.024, 4.445, -8.444], [-4.307, 4.354, -8.445], [-4.378, 8.585, -8.4], [-4.346, 6.471, -6.857], [-0.004, 2.186, -6.947], [0.014, 6.549, -6.874], [-2.168, 2.168, -5.366], [-2.168, 6.504, -5.366], [2.168, 2.168, -5.366], [-2.168, 4.336, -3.833], [-6.504, 4.336, -3.833], [2.168, 4.336, -3.833], [4.336, 4.336, -2.3], [0.0, 4.336, -2.3], [-4.336, 4.336, -2.3], [0.0, 2.168, -0.766], [0.0, 6.504, -0.766], [-4.336, 6.504, -0.766], [-2.168, 6.504, 0.766], [2.168, 2.168, 0.766], [-2.168, 2.168, 0.766], [-6.504, 4.336, 2.3], [2.168, 4.336, 2.3], [-2.168, 4.336, 2.3], [0.0, 4.336, 3.833], [-4.336, 4.336, 3.833], [0.0, 0.0, 3.833], [0.0, 6.504, 5.366], [-4.336, 6.504, 5.366], [0.0, 2.168, 5.366], [2.17, 2.112, 6.916], [-2.174, 2.223, 6.909], [-2.158, 6.531, 6.858], [2.24, 4.332, 8.389], [-2.314, 4.435, 8.433], [-6.272, 4.271, 8.486], [-0.036, 4.388, 9.734], [-4.174, 8.521, 9.854], [-4.247, 4.374, 10.455], [-0.536, 2.155, 11.068], [-5.195, 6.926, 11.845], [-0.768, 5.361, 12.158], [-7.227, 4.866, 12.16], [-2.974, 2.937, 12.246], [0.927, 3.268, 13.528], [-4.689, 4.605, 13.576], [-1.175, 1.19, 13.6], [-2.581, 6.837, 13.636], [-1.858, 3.961, 14.498], [0.372, 6.16, 14.545], [-5.114, 7.226, 14.651], [-7.252, 5.046, 14.736], [-3.418, 5.529, 15.329], [1.988, 4.458, 15.331], [-5.573, 3.358, 15.345], [-0.165, 2.298, 15.344], [-1.69, 5.983, 15.677], [-3.864, 3.822, 15.69], [1.544, 2.753, 15.749], [-0.625, 0.576, 15.763], [0.01, 4.285, 16.623], [-2.156, 2.116, 16.634], [-3.227, 7.506, 16.671], [-5.387, 5.348, 16.678], [-2.686, 4.813, 17.509], [2.722, 3.736, 17.534], [-4.853, 2.64, 17.51], [0.558, 1.568, 17.537], [-4.401, 6.526, 18.444], [1.022, 5.44, 18.418], [-6.569, 4.356, 18.445], [-1.147, 3.275, 18.42], [-0.705, 4.998, 18.775], [-3.958, 8.25, 18.794], [-2.874, 2.832, 18.777], [-6.126, 6.083, 18.799], [-2.406, 6.703, 19.691], [-1.32, 1.277, 19.675], [-4.576, 4.535, 19.691], [0.849, 3.447, 19.675], [-1.864, 3.99, 20.564], [-5.114, 7.24, 20.583], [0.307, 6.158, 20.564], [-7.283, 5.075, 20.582], [-3.414, 5.539, 21.485], [2.008, 4.455, 21.464], [-5.582, 3.372, 21.483], [-0.159, 2.286, 21.463], [-1.688, 5.983, 21.833], [-0.606, 0.564, 21.815], [-3.856, 3.815, 21.832], [1.563, 2.732, 21.815], [-3.223, 7.517, 22.763], [-2.153, 2.114, 22.712], [-5.392, 5.348, 22.765], [0.014, 4.278, 22.711]]}}, {"contact_face": "(001)", "contact_strains_percent": [0.6, 0.5], "area_angstrom2": 37.6, "formula": "B24Ga16Sb15Ti27", "electron_barrier_eV": 0.36, "hole_barrier_eV": 0.18, "interface_energy_J_per_m2": 1.48, "rough_electron_barriers_at_the_semiconductors_upper_and_lower_faces_from_the_field_in_its_middle_eV": [0.5, 0.22], "k_mesh": [4, 4, 1], "largest_force_eV_per_angstrom": 0.052, "relaxation_settled": true, "thickest_mixed_layer_angstrom": 0.2, "contact_atoms": 51, "contact_atoms_over_3.6_angstrom_from_the_semiconductors": 36, "structure_from_the_learned_potential": {"lattice_angstrom": [[4.336, 4.336, 0.0], [-4.336, 4.336, 0.0], [-0.869, 2.48, 38.169]], "species": ["B", "B", "Ti", "Ti", "Ti", "Ti", "B", "B", "B", "B", "Ti", "Ti", "Ga", "Ti", "Sb", "Sb", "Ga", "Ga", "Sb", "Sb", "Ga", "Ga", "Sb", "Sb", "Ga", "Ga", "Sb", "Sb", "Ga", "Ga", "Sb", "Sb", "Ga", "Ga", "Sb", "Sb", "Ga", "Ga", "Sb", "Sb", "Ga", "Ga", "Sb", "Ga", "Ti", "Ti", "Ti", "Ti", "B", "B", "B", "B", "Ti", "Ti", "Ti", "Ti", "B", "B", "B", "B", "Ti", "Ti", "Ti", "Ti", "B", "B", "B", "B", "Ti", "Ti", "Ti", "Ti", "B", "B", "B", "B", "Ti", "Ti", "Ti", "Ti", "B", "B"], "cartesian_positions_angstrom": [[2.626, 5.902, -14.88], [0.46, 3.73, -14.868], [-1.871, 3.896, -14.764], [0.287, 6.07, -14.754], [0.244, 1.75, -13.616], [2.434, 3.953, -13.595], [-1.688, 5.893, -13.56], [0.441, 8.068, -13.51], [-2.566, 4.562, -12.754], [-0.385, 6.76, -12.653], [-0.197, 4.413, -12.463], [1.932, 6.607, -12.397], [1.836, 2.22, -11.503], [4.261, 4.319, -11.313], [1.761, 4.736, -10.289], [-1.892, 4.093, -10.178], [4.282, 4.329, -8.645], [0.009, 4.343, -8.275], [0.013, 2.089, -6.925], [-0.015, 6.586, -6.912], [-2.168, 2.168, -5.366], [2.168, 2.168, -5.366], [-2.168, 4.336, -3.833], [2.168, 4.336, -3.833], [0.0, 0.0, -2.3], [0.0, 4.336, -2.3], [0.0, 2.168, -0.766], [0.0, 6.504, -0.766], [-2.168, 2.168, 0.766], [2.168, 2.168, 0.766], [-2.168, 4.336, 2.3], [2.168, 4.336, 2.3], [0.0, 0.0, 3.833], [0.0, 4.336, 3.833], [0.0, 2.168, 5.366], [0.0, 6.504, 5.366], [-2.125, 2.242, 6.883], [2.118, 2.106, 6.941], [2.18, 4.385, 8.313], [-2.05, 4.3, 8.601], [-0.045, 7.814, 9.655], [0.267, 5.082, 10.098], [0.842, 2.57, 11.323], [3.222, 4.929, 11.57], [-2.795, 4.302, 11.849], [-0.806, 6.67, 11.973], [1.051, 4.76, 13.075], [-1.109, 2.553, 13.284], [0.923, 7.064, 13.39], [-1.247, 4.885, 13.386], [-2.588, 4.067, 14.21], [-0.416, 6.223, 14.21], [1.555, 2.075, 14.233], [3.732, 4.239, 14.266], [1.576, 6.383, 15.47], [-0.578, 4.229, 15.466], [-0.41, 1.88, 15.543], [1.76, 4.043, 15.545], [3.102, 4.866, 16.454], [0.938, 2.7, 16.444], [-3.227, 4.695, 16.565], [-1.056, 6.858, 16.567], [-1.052, 2.52, 17.724], [1.113, 4.689, 17.724], [0.932, 7.043, 17.831], [-1.238, 4.872, 17.83], [-2.578, 4.046, 18.739], [-0.41, 6.214, 18.741], [3.739, 4.229, 18.848], [1.573, 2.062, 18.847], [1.573, 6.397, 20.005], [-0.596, 4.229, 20.006], [-0.41, 1.878, 20.112], [1.758, 4.045, 20.114], [3.098, 4.872, 21.022], [0.931, 2.703, 21.02], [-3.225, 4.689, 21.127], [-1.055, 6.858, 21.13], [-1.054, 2.518, 22.286], [1.117, 4.685, 22.293], [0.935, 7.037, 22.396], [-1.232, 4.867, 22.386]]}, "structure_relaxed_in_r2scan": {"lattice_angstrom": [[4.336, 4.336, 0.0], [-4.336, 4.336, 0.0], [-0.808, 2.459, 38.131]], "species": ["B", "B", "Ti", "Ti", "Ti", "Ti", "B", "B", "B", "B", "Ti", "Ti", "Ga", "Ti", "Sb", "Sb", "Ga", "Ga", "Sb", "Sb", "Ga", "Ga", "Sb", "Sb", "Ga", "Ga", "Sb", "Sb", "Ga", "Ga", "Sb", "Sb", "Ga", "Ga", "Sb", "Sb", "Ga", "Ga", "Sb", "Sb", "Ga", "Ga", "Sb", "Ga", "Ti", "Ti", "Ti", "Ti", "B", "B", "B", "B", "Ti", "Ti", "Ti", "Ti", "B", "B", "B", "B", "Ti", "Ti", "Ti", "Ti", "B", "B", "B", "B", "Ti", "Ti", "Ti", "Ti", "B", "B", "B", "B", "Ti", "Ti", "Ti", "Ti", "B", "B"], "cartesian_positions_angstrom": [[2.558, 5.921, -14.856], [0.4, 3.752, -14.84], [-1.936, 3.923, -14.735], [0.215, 6.09, -14.735], [0.182, 1.769, -13.591], [2.369, 3.98, -13.55], [-1.751, 5.911, -13.561], [0.376, 8.073, -13.506], [-2.654, 4.582, -12.762], [-0.436, 6.767, -12.647], [-0.269, 4.415, -12.431], [1.888, 6.622, -12.355], [1.817, 2.179, -11.466], [4.252, 4.28, -11.277], [1.732, 4.704, -10.326], [-1.872, 4.061, -10.138], [4.303, 4.335, -8.619], [0.008, 4.336, -8.253], [0.022, 2.076, -6.903], [-0.006, 6.592, -6.9], [-2.168, 2.168, -5.366], [2.168, 2.168, -5.366], [-2.168, 4.336, -3.833], [2.168, 4.336, -3.833], [0.0, 0.0, -2.3], [0.0, 4.336, -2.3], [0.0, 2.168, -0.766], [0.0, 6.504, -0.766], [-2.168, 2.168, 0.766], [2.168, 2.168, 0.766], [-2.168, 4.336, 2.3], [2.168, 4.336, 2.3], [0.0, 0.0, 3.833], [0.0, 4.336, 3.833], [0.0, 2.168, 5.366], [0.0, 6.504, 5.366], [-2.134, 2.263, 6.87], [2.124, 2.095, 6.934], [2.18, 4.396, 8.288], [-2.044, 4.315, 8.609], [-0.043, 7.801, 9.6], [0.33, 5.126, 10.092], [0.874, 2.525, 11.299], [3.205, 4.908, 11.478], [-2.769, 4.274, 11.853], [-0.752, 6.657, 11.94], [1.012, 4.762, 13.01], [-1.13, 2.539, 13.248], [0.923, 7.059, 13.396], [-1.253, 4.867, 13.388], [-2.585, 4.05, 14.22], [-0.419, 6.213, 14.197], [1.564, 2.067, 14.23], [3.72, 4.227, 14.258], [1.57, 6.372, 15.458], [-0.578, 4.222, 15.454], [-0.413, 1.87, 15.533], [1.756, 4.032, 15.538], [3.1, 4.86, 16.442], [0.932, 2.692, 16.439], [-3.229, 4.681, 16.559], [-1.055, 6.86, 16.544], [-1.056, 2.516, 17.719], [1.109, 4.676, 17.713], [0.929, 7.036, 17.827], [-1.243, 4.866, 17.822], [-2.583, 4.042, 18.732], [-0.417, 6.211, 18.732], [3.737, 4.226, 18.833], [1.57, 2.057, 18.837], [1.57, 6.392, 19.994], [-0.599, 4.226, 19.996], [-0.416, 1.876, 20.101], [1.754, 4.039, 20.104], [3.101, 4.864, 21.003], [0.929, 2.698, 21.006], [-3.226, 4.679, 21.119], [-1.05, 6.856, 21.11], [-1.059, 2.516, 22.282], [1.118, 4.678, 22.283], [0.933, 7.031, 22.394], [-1.234, 4.865, 22.375]]}}], "notes_on_the_results": {"notes": ["at electron barriers under 0.20 eV the Fermi level is inside r²SCAN's own conduction band, whose electrons may hold the barrier up", "the search could add or remove atoms at the chemical potentials given, as if from a reservoir, and the interface energy includes what that gained; had the two crystals been their only source, with pure elements left over, the same cells would give 2.29 J/m², or less if those elements reacted in turn", "the calculated gap is 0.2 to 0.4 eV narrower than the measured one"]}, "run_times": ["structure search with the learned potential PET-MAD, 3 runs (82 to 192 atoms): 362 to 890 s each on 16 vCPUs (AMD EPYC, Intel Xeon).", "r²SCAN relaxation in our DFT code, 2 runs (82 to 126 atoms): 58 to 128 s each on 16 vCPUs (AMD EPYC).", "r²SCAN single point in our DFT code (126 atoms): 1,187 s on 16 vCPUs (AMD EPYC).", "r²SCAN single point in our DFT code (82 atoms): 57 s on 16 vCPUs (AMD EPYC)."]}